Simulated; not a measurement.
{"formula": "La4OsRhCl2", "space_group": "P2/m", "property": "electric field gradients and quadrupole couplings", "method": {"name": "r²SCAN+rVV10", "program": "dft", "known_error": "These runs use's own PAW data, which differ from the ground state's."}, "notes": ["The gradients are for atoms at rest. Vzz is the tensor's principal value of largest size. A coupling is the size of eQVzz/h, for the isotope's tabulated quadrupole moment Q (Stone, IAEA, INDC(NDS)-0833, 2021). A site's number counts its element's sites in the structure's order.", "Spin–orbit coupling is left out, which can move the gradients at and beside Os. In our tests it moved some heavy elements' by next to nothing, and Bi's in Bi₂Se₃ by over half.", "We haven't compared a gradient at Os with measurement, so the known error doesn't cover it."], "caution": "Some of these results are doubtful; see the notes after them.", "values": {"sites": {"La1": {"Vzz_1e21_V_per_m2": -1.11, "asymmetry": 0.01, "isotope": "139La", "quadrupole_coupling_size_MHz": 5.54, "highest_NQR_line_MHz": 1.19}, "La2": {"Vzz_1e21_V_per_m2": -1.09, "asymmetry": 0.7, "isotope": "139La", "quadrupole_coupling_size_MHz": 5.42, "highest_NQR_line_MHz": 1.1}, "Os": {"Vzz_1e21_V_per_m2": -20.3, "asymmetry": 0.23, "Vzz_axis": "at 64° to its shortest bond (to La)", "isotope": "189Os", "quadrupole_coupling_size_MHz": 422, "highest_NQR_line_MHz": 213}, "Rh": {"Vzz_1e21_V_per_m2": -8.72, "asymmetry": 0.13}, "Cl1": {"Vzz_1e21_V_per_m2": -0.32, "asymmetry": 0.14, "isotope": "35Cl", "quadrupole_coupling_size_MHz": 0.641, "highest_NQR_line_MHz": 0.321}, "Cl2": {"Vzz_1e21_V_per_m2": 0.35, "asymmetry": 1.0, "isotope": "35Cl", "quadrupole_coupling_size_MHz": 0.693, "highest_NQR_line_MHz": 0.4}}}, "structure": {"cell": {"a": 7.117, "b": 4.123, "c": 7.899, "beta": 107.45}, "sites": [["La", "2m", 0.2588, 0, 0.7941], ["La", "2n", 0.2317, 0.5, 0.209], ["Os", "1a", 0, 0, 0], ["Rh", "1e", 0.5, 0.5, 0], ["Cl", "1f", 0, 0.5, 0.5], ["Cl", "1g", 0.5, 0, 0.5]], "relaxed_in": "r²SCAN+rVV10", "starting_structure": "a calculated one from the Alexandria database"}, "ground_state": {"method": "r²SCAN+rVV10", "program": "dft", "energy_above_hull_meV_per_atom": 0, "magnetic_order": "none"}, "notes_on_the_results": {"notes": ["By Löwdin's projections in the DFT code, Os's d orbitals hold 7.28 electrons, and dxy + dx²−y² − (dxz + dyz)/2 − dz² is −0.01, with z along the axis of Vzz. These counts move charge from anions to cations, so they compare only between sites with like neighbours, and to about 0.03 electron. A positive imbalance makes Vzz more positive, but uneven p orbitals, which aren't counted, often outweigh it.", "At La1, La2, Rh, Cl1 and Cl2, a coarser mesh of k-points may change the gradient by up to a quarter, or by 0.04 × 10²¹ V/m² where it is small.", "Where the asymmetry is near 1, Vzz's sign and axis say little."]}, "run_times": {"this_property": ["r²SCAN+rVV10 single point with electric field gradients (8 atoms, 1,836 k-points): 1.8 min on 16 vCPUs (Intel Xeon).", "r²SCAN+rVV10 single point with electric field gradients on a coarser k-mesh as a check (8 atoms, 840 k-points): 1.7 min on 4 vCPUs (Intel Xeon).", "r²SCAN+rVV10 single point (8 atoms, 384 k-points): 30 s on 16 vCPUs (Intel Xeon).", "Together these used 43 vCPU-minutes."]}}